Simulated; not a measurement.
{"formula": "RbGaH2AsO4F3", "space_group": "C2/c", "property": "electronic permittivity and Born charges", "method": {"name": "HSE06 perturbation theory, with the ions held, on the structure from r²SCAN", "program": "dft", "known_error": "In our tests of HSE06 on 19 crystals without moments, the electronic permittivity was typically 2% from the measured one, and at worst 35% too low, but no tested crystal was molecular or hydrogen-bonded."}, "notes": ["The indices and the reflectance, at normal incidence, hold well below the gap and above the vibrations, and the polarisability is by Clausius and Mossotti's relation. A single permittivity is a mean over directions, and the single index and the reflectance follow from the mean electronic permittivity. The principal indices are listed lowest first, and the birefringence is their spread.", "Tensors have x along a and y in the plane of a and b, and a Born tensor is that of the atom at its site's listed position, with a row for each direction of the field. An element's sites are numbered in the structure's order.", "The structure's stability wasn't tested in HSE06.", "The remaining notes are on the crystal's structure and ground state.", "The gap in r²SCAN is typically 20 to 30% too narrow, by our tests."], "structure": {"cell": {"a": 11.887, "b": 8.628, "c": 7.281, "beta": 120.76}, "sites": [["Rb", "4c", 0.25, 0.25, 0], ["Ga", "4a", 0, 0, 0], ["H", "8f", 0.2014, 0.4123, 0.4188], ["As", "4e", 0, 0.3022, 0.25], ["O", "8f", 0.0645, 0.2001, 0.132], ["O", "8f", 0.1214, 0.4236, 0.4286], ["F", "4e", 0, 0.9173, 0.25], ["F", "8f", 0.1735, 0.0661, 0.6095]], "relaxed_in": "r²SCAN", "starting_structure": "a calculated one from the Materials Cloud three-dimensional crystals database, as copied in the data set Massive Atomic Diversity"}, "values": {"electronic_permittivity": 2.25, "refractive_index": 1.5, "principal_refractive_indices": [1.474, 1.5, 1.528], "birefringence": 0.054, "reflectance_below_the_gap": 0.04, "electronic_polarisability_Å3_per_formula_unit": 11.3, "electronic_permittivity_tensor": [[2.33, 0, -0.02], [0, 2.25, 0], [-0.02, 0, 2.18]], "born_charges_e": [{"site": "Rb", "mean": 1.28, "tensor": [[1.37, 0.09, -0.08], [0.05, 1.27, 0.11], [-0.08, 0.02, 1.2]]}, {"site": "Ga", "mean": 3.19, "tensor": [[2.96, -0.5, -0.34], [-0.03, 3.32, 0.38], [-0.07, 0.41, 3.28]]}, {"site": "H", "mean": 0.68, "tensor": [[1.39, 0.05, -0.05], [0.34, 0.33, -0.03], [0.21, -0.02, 0.31]]}, {"site": "As", "mean": 3.21, "tensor": [[3.32, 0, 0.31], [0, 3.29, 0], [-0.14, 0, 3.01]]}, {"site": "O1", "mean": -1.48, "tensor": [[-1.42, 0.25, 0.28], [0.24, -1.72, -0.5], [0.32, -0.55, -1.32]]}, {"site": "O2", "mean": -1.24, "tensor": [[-1.58, -0.29, -0.28], [-0.46, -1.14, -0.29], [-0.35, -0.27, -0.99]]}, {"site": "F1", "mean": -1.21, "tensor": [[-1.05, 0, 0.47], [0, -0.96, 0], [0.42, 0, -1.61]]}, {"site": "F2", "mean": -1.19, "tensor": [[-1.69, -0.24, -0.13], [-0.26, -0.94, 0], [-0.25, -0.01, -0.94]]}]}, "ground_state": {"method": "r²SCAN", "program": "dft", "energy_above_hull_meV_per_atom": 0, "magnetic_order": "none"}, "run_times": {"this_property": ["HSE06 single point (24 atoms, 2×2×2 k-mesh): 21 s on 16 vCPUs (Intel Xeon).", "HSE06 DFPT permittivity and Born charges with their ground state (24 atoms, 2×2×2 k-mesh, further k-points of its own for the field's response): 1.7 min on 16 vCPUs (Intel Xeon).", "Together these used 33 vCPU-minutes."]}}